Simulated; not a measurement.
{"formula": "Ni3B7O13Cl", "space_group": "F-43c", "property": "surface energy and band edges", "of": {"face": "(1 1 1)", "terminations": ["B4O3Cl, with 3 O at 0.36 Å beneath it as cut", "3 O, with Ni3O at 0.44 Å beneath it as cut"]}, "method": {"name": "r²SCAN+U (U = 2.4 eV on Ni) on a slab", "program": "dft"}, "notes": ["The cut breaks 6.4 B–O (1.46 to 1.67 Å), 4.8 Ni–Cl (3.00 Å) and 4.8 Ni–O (2.01 Å) bonds per nm², for the two new faces together.", "The slab's two sides differ, so its energy and stress are their means, and any pair of numbers is in the order of the terminations.", "With a U, the d or f electrons at a face may have several states, and no other was sought.", "The slab is bare and stoichiometric. A learned potential (PET-OMat) chose its cut.", "The remaining notes are on the crystal's structure and ground state.", "In our tests on oxides of divalent Mn or Ni, the gap in r²SCAN with a U was mostly too narrow, by up to 1.8 eV.", "r²SCAN+U can choose the wrong magnetic order, or give one to a crystal that really has none."], "caution": "Some of these results are doubtful; see the notes after them.", "structure": {"cell": {"a": 11.988}, "sites": [["Ni", "24c", 0, 0.25, 0.25], ["B", "24d", 0.25, 0, 0], ["B", "32e", 0.0805, 0.0805, 0.0805], ["O", "8a", 0, 0, 0], ["O", "96h", 0.0182, 0.0984, 0.1803], ["Cl", "8b", 0.25, 0.25, 0.25]], "relaxed_in": "r²SCAN+U (U = 2.4 eV on Ni)", "starting_structure": "a calculated one from the Materials Cloud three-dimensional crystals database, as copied in the data set Massive Atomic Diversity", "slab": {"atoms": 144, "thickness_A": 20.8, "surface_cell": {"a": 8.48, "b": 8.48, "gamma": 120.0}}}, "values": {"mean_surface_energy_J_per_m2": null, "ionisation_energy_eV": null, "electron_affinity_eV": null}, "ground_state": {"method": "r²SCAN+U", "program": "dft", "energy_above_hull_meV_per_atom": 13, "magnetic_order": "antiferromagnetic"}, "notes_on_the_results": {"notes": ["As cut, the slab has an electric field inside, from a polar cut or from charge that passes between its sides, and it wasn't relaxed. Another termination of this face needn't have one. Such a field tilts a slab's levels, and makes its energy depend on its thickness. So its figures are unreliable, and none is given as a value.", "The remaining notes are on the crystal's structure and ground state.", "The crystal lies 13 meV per atom above another structure of this formula, in space group Pca2_1."], "on_the_method": {"known_error": "None applies, since it gives no value."}}, "run_times": {"this_property": ["The learned potential PET-OMat, first guess at the structure, which DFT may not use (48 atoms): 13 s on 4 vCPUs (AMD EPYC).", "The learned potential PET-OMat, screening and relaxations of candidate slabs, 8 runs: from 7 s (at most 96 atoms) to 12 min (at most 200 atoms, 4 faces) on 16 vCPUs, summing to 36 min.", "r²SCAN+U relaxation in a fixed cell, 10 runs (spin-polarised): from 2.1 min (48 atoms, 36 k-points, 8 steps) to 55 min (144 atoms, 25 k-points, cell with vacuum, 9 steps) on 16 vCPUs, summing to 1.9 h.", "r²SCAN+U relaxation in a fixed cell, 3 runs (spin-polarised): from 11 min (48 atoms, 504 k-points, 9 steps) to 1.7 h (240 atoms, 15 k-points, cell with vacuum, 15 steps) on 32 vCPUs (Intel Xeon), summing to 2.1 h.", "r²SCAN+U single point, 23 runs (spin-polarised): from 28 s (48 atoms, 36 k-points) to 72 min (288 atoms, 6 k-points, cell with vacuum) on 16 vCPUs, summing to 6.6 h.", "r²SCAN+U single point, 5 runs (spin-polarised, cell with vacuum): from 25 min (240 atoms, 28 k-points) to 2.3 h (288 atoms, 21 k-points) on 32 vCPUs (Intel Xeon), summing to 6.8 h.", "r²SCAN+U single point with band energies, 3 runs (spin-polarised): from 10 s (48 atoms, 16 k-points, bands at 1 k-point) to 37 min (144 atoms, 49 k-points, bands at 20 k-points, cell with vacuum) on 16 vCPUs, summing to 49 min.", "r²SCAN+U single point with band energies (240 atoms, 28 k-points, bands at 17 k-points, spin-polarised, cell with vacuum): 44 min on 32 vCPUs (Intel Xeon).", "HSE06 single point (48 atoms, 16 k-points, spin-polarised): 42 s on 16 vCPUs (AMD EPYC).", "Together these used 465 vCPU-hours.", "These runs were for 8 cuts of its faces together."]}}